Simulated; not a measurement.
{"material": "amorphous Sc₀.₆Si₀.₄O₁.₀₃N₀.₄₄ on Si", "family": "amorphous insulators on silicon, germanium and other cubic channels", "design": {"channel": "Si", "host": "Sc", "guest": "Si", "share": 0.4, "nitrogen": 0.3}, "what": "one periodic stack of amorphous Sc₀.₆Si₀.₄O₁.₀₃N₀.₄₄ and Si(001), with two interfaces", "formula": "Sc31N27O64Si109", "method": "A stack is periodic, with two abrupt interfaces on Si(001), and has no native oxide, interlayer, hydrogen or fixed charge. The insulator has just enough extra anions to take the electrons of the faces' cut bonds. The insulator was melted and quenched between the faces by the learned potential PET-MAD, with every mass set to 25 u, under restraints that keep the channel whole, its back bonds free of anions, the anions apart and the film unpolarised. Then r²SCAN relaxed it for up to about eight steps at one k-point, with the channel's inner planes held, and lined up the two sides by the potentials at their atoms. The insulator's edges are medians over 6 cells of the glass alone, which PET-MAD quenched and r²SCAN relaxed. They are from PBE0 with 1/ε∞ of exact exchange, in one snapshot of PET-MAD's zero-point and 300 K vibrations. The channel's edges are HSE06's at r²SCAN's lattice, with the valence edge raised as spin–orbit coupling raises r²SCAN's. The code is our DFT code, but for the channel's lattice and spin–orbit shift and the glass's ε∞, which are VASP's.", "check_against_measurements": {"summary": "This method failed its check, against internal photoemission from one group on 12 channels and photoemission from seven groups on silicon. Between channels, a change in the insulator's conduction edge over the channel's valence edge was 0.68 eV off (root mean square), where 0.5 was allowed and predicting no change gives 0.70. A change of insulator was 0.69 eV off for electrons, against 0.64, and 0.87 for holes, against 0.92. Without silica, both were about twice as far off as predicting no change. Against internal photoemission, the conduction edges of insulators other than silica lay 0.5 eV too low on silicon, on average, and 0.5 eV too high on germanium. Barriers for holes were 0.7 eV too high on average, and Al₂O₃'s and HfO₂'s on silicon 0.9 to 2.3 eV too high. Nine of the alloy channels weren't compared, SiGe among them. The channel's gap, which the barrier for electrons subtracts, is unchecked, as are the density, the permittivity and the bonds.", "properties": {}}, "caveats": ["The potential feels no long-range field, and it sets where the ions near the interface end up, and so the interface's dipole. Melting eight pairs again in r²SCAN moved their mean barriers by up to 0.7 eV, and the standard errors leave that out.", "A stack has a gap if r²SCAN gives it over 0.3 eV at its one k-point. The others are averaged in, and the mean is unsound if they are the majority.", "By our own rule, a cell is partly crystallised if its cations' strongest Bragg peak is over half a perfect crystal's. Glassy ones have 0.15 to 0.4 of it, and some lie between.", "The hybrid's gaps of these glasses can miss those of real films by about 2 eV either way. Silica's is 9.9 eV against a measured 8.9 (Afanas'ev and Stesmans, 2000)."], "against_photoemission": "This very pair wasn't compared. In the check's Sc₂O₃ on Si, the insulator's conduction edge over the channel's valence edge is 0.33 eV below one group's measured value, and the barrier for holes is 0.51 eV above what follows from that group's gap of the insulator. Nitrogen moves the valence edge, and this design may miss by another amount.", "this_stack": {"electron_barrier_ev": 1.554, "hole_barrier_ev": 2.615, "r2scan_gap_at_one_k_point_ev": 1.173}, "mean_of_all_stacks": {"electron_barrier_ev": 1.802, "hole_barrier_ev": 2.37, "percent_with_a_gap": 80.0}, "partly_crystallised": false, "strongest_bragg_peak_of_the_cations": 0.275, "mean_atom_of_the_channel_faces": {"bonds_to_insulator_anions": 2.0, "bonds_to_insulator_cations": 0.062, "bonds_along_the_face": 0.0, "share_with_under_four_bonds": 0.0}, "largest_force_left_ev_angstrom": 0.094, "quench_ps": 13.8, "structure_from_learned_potential": {"lattice_angstrom": [[10.88, 0.0, 0.0], [0.0, 10.88, 0.0], [0.0, 0.0, 31.621]], "sites_fractional": [["Si", 0.9787, 0.988, 0.4295], ["Si", 0.276, 0.2577, 0.4281], ["Si", 0.9984, 0.4596, 0.4351], ["Si", 0.2845, 0.7961, 0.4378], ["Si", 0.5085, 0.9747, 0.4191], ["Si", 0.7773, 0.2646, 0.4341], ["Si", 0.4703, 0.4777, 0.4332], ["Si", 0.7828, 0.7632, 0.434], ["Si", 0.129, 0.3622, 0.3866], ["Si", 0.389, 0.1246, 0.3848], ["Si", 0.1337, 0.8828, 0.3913], ["Si", 0.3691, 0.6305, 0.3926], ["Si", 0.6253, 0.3738, 0.3925], ["Si", 0.8731, 0.1265, 0.3857], ["Si", 0.6429, 0.8546, 0.3827], ["Si", 0.8913, 0.6181, 0.393], ["Si", 0.9994, 0.2472, 0.343], ["Si", 0.2516, 0.0038, 0.3446], ["Si", 0.0074, 0.7503, 0.3474], ["Si", 0.2493, 0.5026, 0.3462], ["Si", 0.508, 0.2557, 0.3439], ["Si", 0.7503, 0.0002, 0.3428], ["Si", 0.4972, 0.7429, 0.3445], ["Si", 0.7527, 0.5019, 0.348], ["Si", 0.125, 0.125, 0.3011], ["Si", 0.375, 0.375, 0.3011], ["Si", 0.125, 0.625, 0.3011], ["Si", 0.375, 0.875, 0.3011], ["Si", 0.625, 0.125, 0.3011], ["Si", 0.875, 0.375, 0.3011], ["Si", 0.625, 0.625, 0.3011], ["Si", 0.875, 0.875, 0.3011], ["Si", 0.0, 0.0, 0.258], ["Si", 0.25, 0.25, 0.258], ["Si", 0.0, 0.5, 0.258], ["Si", 0.25, 0.75, 0.258], ["Si", 0.5, 0.0, 0.258], ["Si", 0.75, 0.25, 0.258], ["Si", 0.5, 0.5, 0.258], ["Si", 0.75, 0.75, 0.258], ["Si", 0.125, 0.375, 0.215], ["Si", 0.375, 0.125, 0.215], ["Si", 0.125, 0.875, 0.215], ["Si", 0.375, 0.625, 0.215], ["Si", 0.625, 0.375, 0.215], ["Si", 0.875, 0.125, 0.215], ["Si", 0.625, 0.875, 0.215], ["Si", 0.875, 0.625, 0.215], ["Si", 0.0, 0.25, 0.172], ["Si", 0.25, 0.0, 0.172], ["Si", 0.0, 0.75, 0.172], ["Si", 0.25, 0.5, 0.172], ["Si", 0.5, 0.25, 0.172], ["Si", 0.75, 0.0, 0.172], ["Si", 0.5, 0.75, 0.172], ["Si", 0.75, 0.5, 0.172], ["Si", 0.125, 0.125, 0.129], ["Si", 0.375, 0.375, 0.129], ["Si", 0.125, 0.625, 0.129], ["Si", 0.375, 0.875, 0.129], ["Si", 0.625, 0.125, 0.129], ["Si", 0.875, 0.375, 0.129], ["Si", 0.625, 0.625, 0.129], ["Si", 0.875, 0.875, 0.129], ["Si", 0.9972, 0.0001, 0.0833], ["Si", 0.2474, 0.2553, 0.0866], ["Si", 0.9982, 0.5053, 0.0856], ["Si", 0.2465, 0.7518, 0.0864], ["Si", 0.5036, 0.9981, 0.0854], ["Si", 0.7543, 0.2455, 0.0886], ["Si", 0.4952, 0.5053, 0.0842], ["Si", 0.7465, 0.7548, 0.0839], ["Si", 0.1254, 0.381, 0.043], ["Si", 0.3792, 0.1336, 0.047], ["Si", 0.1307, 0.8782, 0.0407], ["Si", 0.3669, 0.6376, 0.0399], ["Si", 0.6317, 0.3713, 0.0481], ["Si", 0.8607, 0.1196, 0.0405], ["Si", 0.6232, 0.8763, 0.0378], ["Si", 0.8789, 0.6376, 0.0413], ["Si", 0.9694, 0.2754, 0.0069], ["Si", 0.2724, 0.0026, 0.0025], ["Si", 0.0286, 0.736, 0.9963], ["Si", 0.2226, 0.5241, 0.9964], ["Si", 0.5292, 0.2308, 0.0046], ["Si", 0.7225, 0.0164, 0.989], ["Si", 0.4642, 0.7903, 0.9936], ["Si", 0.7685, 0.4838, 0.0063], ["O", 0.6417, 0.1614, 0.8599], ["Sc", 0.2431, 0.4452, 0.5107], ["Si", 0.0326, 0.8451, 0.8336], ["Si", 0.7153, 0.8173, 0.5248], ["O", 0.9842, 0.454, 0.8167], ["O", 0.1436, 0.6185, 0.6278], ["O", 0.2684, 0.4689, 0.7843], ["Sc", 0.0237, 0.5249, 0.6804], ["Sc", 0.9564, 0.3874, 0.536], ["O", 0.492, 0.9868, 0.809], ["O", 0.7848, 0.4498, 0.5408], ["O", 0.4429, 0.3872, 0.6313], ["O", 0.7525, 0.2023, 0.4792], ["O", 0.3543, 0.3003, 0.5317], ["Sc", 0.4701, 0.505, 0.9531], ["Si", 0.7035, 0.9315, 0.7104], ["Sc", 0.6628, 0.5615, 0.5132], ["N", 0.894, 0.8556, 0.8688], ["N", 0.7898, 0.9662, 0.9423], ["Sc", 0.7776, 0.5568, 0.5966], ["Si", 0.7275, 0.6565, 0.6779], ["O", 0.3499, 0.384, 0.4465], ["Sc", 0.2941, 0.5386, 0.7286], ["O", 0.9701, 0.9674, 0.6266], ["O", 0.0035, 0.058, 0.4735], ["O", 0.1939, 0.088, 0.969], ["N", 0.7333, 0.7171, 0.5688], ["O", 0.1953, 0.4454, 0.6891], ["Sc", 0.7232, 0.2601, 0.8115], ["Sc", 0.1539, 0.2649, 0.6914], ["O", 0.0038, 0.2294, 0.9594], ["Si", 0.0958, 0.1371, 0.9353], ["Si", 0.9855, 0.9646, 0.679], ["Sc", 0.4214, 0.3543, 0.7874], ["O", 0.1619, 0.472, 0.876], ["Si", 0.5093, 0.5186, 0.6222], ["Sc", 0.4678, 0.1264, 0.8502], ["N", 0.0356, 0.6025, 0.7391], ["N", 0.3863, 0.8013, 0.6923], ["O", 0.2229, 0.768, 0.4848], ["N", 0.8948, 0.2074, 0.8576], ["O", 0.0726, 0.8232, 0.553], ["O", 0.5211, 0.628, 0.8581], ["O", 0.2416, 0.9495, 0.6316], ["Sc", 0.3037, 0.3276, 0.8972], ["N", 0.8141, 0.9325, 0.5376], ["O", 0.9233, 0.5155, 0.9084], ["Sc", 0.6332, 0.4461, 0.7161], ["O", 0.0673, 0.459, 0.4828], ["N", 0.5579, 0.8468, 0.527], ["O", 0.8608, 0.6365, 0.653], ["Si", 0.3608, 0.8135, 0.7456], ["Si", 0.1174, 0.5454, 0.5835], ["Sc", 0.0672, 0.1171, 0.5959], ["Sc", 0.8256, 0.242, 0.7168], ["N", 0.6577, 0.844, 0.8449], ["N", 0.391, 0.9311, 0.9744], ["Si", 0.4739, 0.0399, 0.9434], ["O", 0.2861, 0.4628, 0.9538], ["O", 0.4819, 0.7787, 0.7743], ["Sc", 0.2407, 0.9977, 0.6931], ["O", 0.7426, 0.6859, 0.9], ["Si", 0.3044, 0.1622, 0.5173], ["O", 0.4896, 0.8791, 0.6205], ["Sc", 0.3016, 0.2949, 0.5956], ["O", 0.9674, 0.3486, 0.6949], ["O", 0.515, 0.5211, 0.4795], ["O", 0.7694, 0.3823, 0.7595], ["N", 0.081, 0.8496, 0.6987], ["O", 0.4118, 0.6334, 0.623], ["O", 0.0714, 0.0869, 0.6927], ["Si", 0.485, 0.9468, 0.4944], ["O", 0.8791, 0.3736, 0.4478], ["O", 0.3994, 0.1424, 0.9152], ["N", 0.1108, 0.7239, 0.8536], ["O", 0.8795, 0.8781, 0.4392], ["O", 0.4657, 0.4286, 0.8943], ["O", 0.8165, 0.6539, 0.8188], ["Sc", 0.1365, 0.5574, 0.8163], ["N", 0.6366, 0.5454, 0.6533], ["N", 0.16, 0.4048, 0.5664], ["N", 0.3982, 0.0442, 0.5214], ["O", 0.6592, 0.2781, 0.69], ["Sc", 0.7119, 0.0091, 0.8818], ["O", 0.8723, 0.3831, 0.9943], ["O", 0.5817, 0.0207, 0.4625], ["Si", 0.7816, 0.7526, 0.8532], ["O", 0.3518, 0.2662, 0.8402], ["Si", 0.5626, 0.4878, 0.8604], ["N", 0.8481, 0.9943, 0.7034], ["Sc", 0.2752, 0.7622, 0.6341], ["O", 0.8194, 0.1532, 0.7724], ["Sc", 0.8696, 0.5421, 0.7728], ["Sc", 0.865, 0.0946, 0.5115], ["Sc", 0.3676, 0.9968, 0.5857], ["Sc", 0.4897, 0.2103, 0.6662], ["O", 0.5647, 0.5415, 0.5733], ["Sc", 0.9963, 0.3638, 0.8711], ["Si", 0.5197, 0.8682, 0.6713], ["O", 0.4579, 0.4567, 0.7319], ["O", 0.4824, 0.337, 0.9737], ["Si", 0.9931, 0.0921, 0.8596], ["N", 0.0383, 0.001, 0.8208], ["N", 0.3371, 0.1738, 0.7069], ["O", 0.7122, 0.5207, 0.9587], ["O", 0.2309, 0.1957, 0.4733], ["N", 0.1234, 0.6282, 0.9757], ["O", 0.9676, 0.5387, 0.5796], ["N", 0.6647, 0.8013, 0.6797], ["Sc", 0.459, 0.078, 0.7483], ["O", 0.5387, 0.9592, 0.9053], ["O", 0.2372, 0.7238, 0.7552], ["Si", 0.9217, 0.907, 0.9215], ["O", 0.7022, 0.4587, 0.8795], ["Si", 0.1985, 0.7679, 0.5353], ["O", 0.2154, 0.1285, 0.5589], ["O", 0.7452, 0.6006, 0.7256], ["N", 0.5638, 0.007, 0.6956], ["O", 0.1924, 0.6169, 0.5437], ["N", 0.4077, 0.8854, 0.4497], ["O", 0.1565, 0.2346, 0.6312], ["Si", 0.7779, 0.5428, 0.9127], ["Sc", 0.5276, 0.7411, 0.5786], ["N", 0.5913, 0.1067, 0.975], ["O", 0.5721, 0.4186, 0.8161], ["Si", 0.5869, 0.8731, 0.7974], ["O", 0.0022, 0.8124, 0.7811], ["O", 0.9808, 0.794, 0.9492], ["O", 0.5368, 0.2093, 0.7827], ["O", 0.4207, 0.1514, 0.6131], ["O", 0.1407, 0.2259, 0.8962], ["Si", 0.0804, 0.7518, 0.7402], ["Sc", 0.8825, 0.9835, 0.7701], ["Sc", 0.0915, 0.6211, 0.9087], ["N", 0.0237, 0.023, 0.909], ["Sc", 0.5492, 0.7633, 0.8969], ["O", 0.3141, 0.8063, 0.5662], ["O", 0.3137, 0.9531, 0.7525], ["N", 0.7372, 0.7175, 0.4824], ["Sc", 0.9065, 0.838, 0.5803], ["N", 0.5, 0.6954, 0.9534], ["N", 0.7039, 0.9078, 0.7641], ["O", 0.9509, 0.2066, 0.556]]}, "structure_after_r2scan": {"lattice_angstrom": [[10.88, 0.0, 0.0], [0.0, 10.88, 0.0], [0.0, 0.0, 31.621]], "sites_fractional": [["Si", 0.9767, 0.9868, 0.4288], ["Si", 0.2748, 0.2575, 0.427], ["Si", 0.9958, 0.4565, 0.4345], ["Si", 0.2818, 0.7934, 0.4368], ["Si", 0.5076, 0.9732, 0.4185], ["Si", 0.7746, 0.2622, 0.4329], ["Si", 0.4697, 0.476, 0.4322], ["Si", 0.7814, 0.7623, 0.4328], ["Si", 0.1275, 0.361, 0.3861], ["Si", 0.3889, 0.1233, 0.3847], ["Si", 0.1329, 0.8824, 0.391], ["Si", 0.3683, 0.6288, 0.3925], ["Si", 0.6232, 0.3712, 0.392], ["Si", 0.8717, 0.125, 0.3853], ["Si", 0.6414, 0.8542, 0.3823], ["Si", 0.8923, 0.6175, 0.3931], ["Si", 0.9977, 0.2459, 0.3426], ["Si", 0.251, 0.0031, 0.3443], ["Si", 0.0067, 0.7505, 0.347], ["Si", 0.2488, 0.5015, 0.3458], ["Si", 0.5064, 0.2545, 0.3433], ["Si", 0.7494, 0.9991, 0.3424], ["Si", 0.496, 0.7426, 0.3441], ["Si", 0.7527, 0.5008, 0.3479], ["Si", 0.125, 0.125, 0.3011], ["Si", 0.375, 0.375, 0.3011], ["Si", 0.125, 0.625, 0.3011], ["Si", 0.375, 0.875, 0.3011], ["Si", 0.625, 0.125, 0.3011], ["Si", 0.875, 0.375, 0.3011], ["Si", 0.625, 0.625, 0.3011], ["Si", 0.875, 0.875, 0.3011], ["Si", 0.0, 0.0, 0.258], ["Si", 0.25, 0.25, 0.258], ["Si", 0.0, 0.5, 0.258], ["Si", 0.25, 0.75, 0.258], ["Si", 0.5, 0.0, 0.258], ["Si", 0.75, 0.25, 0.258], ["Si", 0.5, 0.5, 0.258], ["Si", 0.75, 0.75, 0.258], ["Si", 0.125, 0.375, 0.215], ["Si", 0.375, 0.125, 0.215], ["Si", 0.125, 0.875, 0.215], ["Si", 0.375, 0.625, 0.215], ["Si", 0.625, 0.375, 0.215], ["Si", 0.875, 0.125, 0.215], ["Si", 0.625, 0.875, 0.215], ["Si", 0.875, 0.625, 0.215], ["Si", 0.0, 0.25, 0.172], ["Si", 0.25, 0.0, 0.172], ["Si", 0.0, 0.75, 0.172], ["Si", 0.25, 0.5, 0.172], ["Si", 0.5, 0.25, 0.172], ["Si", 0.75, 0.0, 0.172], ["Si", 0.5, 0.75, 0.172], ["Si", 0.75, 0.5, 0.172], ["Si", 0.125, 0.125, 0.129], ["Si", 0.375, 0.375, 0.129], ["Si", 0.125, 0.625, 0.129], ["Si", 0.375, 0.875, 0.129], ["Si", 0.625, 0.125, 0.129], ["Si", 0.875, 0.375, 0.129], ["Si", 0.625, 0.625, 0.129], ["Si", 0.875, 0.875, 0.129], ["Si", 0.9961, 0.0003, 0.0829], ["Si", 0.2471, 0.2546, 0.0868], ["Si", 0.9979, 0.5036, 0.0864], ["Si", 0.2456, 0.7498, 0.0856], ["Si", 0.5028, 0.9991, 0.0852], ["Si", 0.7552, 0.2446, 0.0878], ["Si", 0.4948, 0.5045, 0.0841], ["Si", 0.7447, 0.7552, 0.0842], ["Si", 0.1209, 0.3768, 0.0432], ["Si", 0.3782, 0.1349, 0.0464], ["Si", 0.1249, 0.8736, 0.0402], ["Si", 0.3637, 0.6312, 0.0384], ["Si", 0.6296, 0.3696, 0.048], ["Si", 0.8598, 0.1179, 0.038], ["Si", 0.619, 0.8741, 0.0371], ["Si", 0.8748, 0.6323, 0.043], ["Si", 0.9674, 0.276, 0.0044], ["Si", 0.2698, 0.9988, 0.0046], ["Si", 0.0188, 0.7272, 0.9971], ["Si", 0.2125, 0.5163, 0.9958], ["Si", 0.5261, 0.2345, 0.0029], ["Si", 0.7149, 0.0139, 0.9883], ["Si", 0.4607, 0.7857, 0.9932], ["Si", 0.7668, 0.4802, 0.0065], ["O", 0.6201, 0.1676, 0.8558], ["Sc", 0.2366, 0.4424, 0.5102], ["Si", 0.0253, 0.8338, 0.8359], ["Si", 0.7111, 0.8151, 0.5234], ["O", 0.9532, 0.4355, 0.817], ["O", 0.1417, 0.6236, 0.6274], ["O", 0.2475, 0.4585, 0.7847], ["Sc", 0.01, 0.5236, 0.6807], ["Sc", 0.9579, 0.3797, 0.5394], ["O", 0.4816, 0.9945, 0.8077], ["O", 0.788, 0.4491, 0.5409], ["O", 0.4371, 0.3841, 0.63], ["O", 0.7569, 0.2021, 0.479], ["O", 0.349, 0.2982, 0.531], ["Sc", 0.4501, 0.507, 0.9516], ["Si", 0.6925, 0.9342, 0.7105], ["Sc", 0.6652, 0.5571, 0.5118], ["N", 0.889, 0.845, 0.8698], ["N", 0.7751, 0.9604, 0.941], ["Sc", 0.7706, 0.5534, 0.5968], ["Si", 0.7154, 0.6563, 0.678], ["O", 0.3495, 0.3828, 0.4455], ["Sc", 0.2751, 0.5365, 0.7298], ["O", 0.9571, 0.9596, 0.6273], ["O", 0.0019, 0.0552, 0.4732], ["O", 0.1916, 0.0897, 0.9721], ["N", 0.7287, 0.7133, 0.5674], ["O", 0.1805, 0.4451, 0.6884], ["Sc", 0.6859, 0.2605, 0.8042], ["Sc", 0.1435, 0.2631, 0.6899], ["O", 0.0131, 0.2376, 0.9561], ["Si", 0.0896, 0.1209, 0.938], ["Si", 0.9712, 0.9618, 0.6798], ["Sc", 0.4038, 0.3512, 0.7872], ["O", 0.1321, 0.4436, 0.8763], ["Si", 0.5028, 0.5155, 0.6207], ["Sc", 0.4506, 0.1089, 0.8572], ["N", 0.0222, 0.5988, 0.7411], ["N", 0.3757, 0.8012, 0.6913], ["O", 0.2181, 0.7667, 0.4838], ["N", 0.8807, 0.1695, 0.8639], ["O", 0.0677, 0.8283, 0.5525], ["O", 0.51, 0.6352, 0.8572], ["O", 0.2283, 0.9512, 0.6291], ["Sc", 0.2857, 0.3198, 0.8954], ["N", 0.8098, 0.9294, 0.5369], ["O", 0.9013, 0.5079, 0.9067], ["Sc", 0.6149, 0.4438, 0.7148], ["O", 0.0609, 0.4501, 0.4832], ["N", 0.5539, 0.8447, 0.5266], ["O", 0.8495, 0.6368, 0.6537], ["Si", 0.3499, 0.8132, 0.7448], ["Si", 0.1133, 0.5454, 0.5845], ["Sc", 0.0701, 0.1022, 0.5976], ["Sc", 0.8134, 0.2417, 0.715], ["N", 0.6527, 0.8543, 0.8444], ["N", 0.3862, 0.9283, 0.975], ["Si", 0.4653, 0.0405, 0.9449], ["O", 0.2688, 0.4527, 0.952], ["O", 0.4719, 0.7857, 0.7737], ["Sc", 0.2277, 0.9956, 0.6917], ["O", 0.727, 0.6872, 0.8994], ["Si", 0.3001, 0.1605, 0.516], ["O", 0.4766, 0.873, 0.6202], ["Sc", 0.2973, 0.2912, 0.5945], ["O", 0.954, 0.3483, 0.6933], ["O", 0.5174, 0.5188, 0.4783], ["O", 0.7497, 0.3825, 0.7567], ["N", 0.0655, 0.8492, 0.7008], ["O", 0.4052, 0.6298, 0.6192], ["O", 0.0593, 0.086, 0.6898], ["Si", 0.4816, 0.9436, 0.4935], ["O", 0.871, 0.3769, 0.4436], ["O", 0.3837, 0.1462, 0.9195], ["N", 0.0952, 0.702, 0.8536], ["O", 0.8764, 0.878, 0.4388], ["O", 0.4338, 0.4356, 0.8908], ["O", 0.7984, 0.6515, 0.8188], ["Sc", 0.1098, 0.5362, 0.8172], ["N", 0.6259, 0.5464, 0.6529], ["N", 0.1585, 0.4057, 0.567], ["N", 0.3943, 0.0426, 0.5199], ["O", 0.6506, 0.2795, 0.6864], ["Sc", 0.7263, 0.038, 0.8804], ["O", 0.8687, 0.3809, 0.9903], ["O", 0.5805, 0.0173, 0.4623], ["Si", 0.7692, 0.7542, 0.8531], ["O", 0.3439, 0.2522, 0.8399], ["Si", 0.5409, 0.4924, 0.8601], ["N", 0.8365, 0.9984, 0.7043], ["Sc", 0.2738, 0.7622, 0.6316], ["O", 0.8122, 0.1587, 0.7722], ["Sc", 0.8493, 0.5396, 0.773], ["Sc", 0.8653, 0.0921, 0.5118], ["Sc", 0.3624, 0.9947, 0.5835], ["Sc", 0.4831, 0.2044, 0.6653], ["O", 0.5644, 0.5357, 0.5727], ["Sc", 0.9621, 0.3462, 0.8721], ["Si", 0.5094, 0.8671, 0.671], ["O", 0.4393, 0.4576, 0.7318], ["O", 0.4843, 0.3424, 0.9714], ["Si", 0.0087, 0.0798, 0.8663], ["N", 0.0459, 0.9886, 0.8261], ["N", 0.3227, 0.1694, 0.7048], ["O", 0.7057, 0.5285, 0.9612], ["O", 0.2272, 0.196, 0.4722], ["N", 0.1129, 0.6205, 0.9754], ["O", 0.9635, 0.5299, 0.5846], ["N", 0.6548, 0.8027, 0.6796], ["Sc", 0.4437, 0.0776, 0.7474], ["O", 0.5225, 0.9696, 0.9032], ["O", 0.2266, 0.7227, 0.7538], ["Si", 0.907, 0.8926, 0.9232], ["O", 0.674, 0.4596, 0.883], ["Si", 0.1906, 0.7673, 0.5342], ["O", 0.213, 0.1254, 0.5579], ["O", 0.7293, 0.5997, 0.7254], ["N", 0.5517, 0.0074, 0.6943], ["O", 0.1775, 0.6173, 0.5428], ["N", 0.4055, 0.8835, 0.4484], ["O", 0.1525, 0.2311, 0.63], ["Si", 0.7582, 0.5449, 0.9134], ["Sc", 0.5256, 0.7368, 0.5776], ["N", 0.587, 0.1086, 0.9737], ["O", 0.5527, 0.4196, 0.816], ["Si", 0.5777, 0.8799, 0.7977], ["O", 0.9894, 0.8092, 0.783], ["O", 0.9563, 0.7749, 0.9509], ["O", 0.5315, 0.2231, 0.7706], ["O", 0.4169, 0.1468, 0.6121], ["O", 0.1236, 0.1836, 0.8898], ["Si", 0.0672, 0.7498, 0.742], ["Sc", 0.8727, 0.9884, 0.7733], ["Sc", 0.0731, 0.6024, 0.9098], ["N", 0.0184, 0.001, 0.9159], ["Sc", 0.5397, 0.7732, 0.8962], ["O", 0.308, 0.8042, 0.5645], ["O", 0.2999, 0.9519, 0.7509], ["N", 0.7347, 0.7158, 0.4813], ["Sc", 0.8996, 0.8344, 0.5799], ["N", 0.4905, 0.6954, 0.9509], ["N", 0.6929, 0.9157, 0.7638], ["O", 0.954, 0.1984, 0.5575]]}, "definitions": "The barrier for holes is the channel's valence edge less the insulator's, and that for electrons is the insulator's conduction edge less the channel's. By our own rule, the glass's valence edge passes over one filled level for every 20 anions, which in oxides usually puts it 0.2 to 0.7 eV under the highest, and with nitrogen can put it further. Its conduction edge passes over up to as many empty levels that are spread over fewer than ten atoms.", "run_times": ["r²SCAN and HSE06 on the channel's crystal in our DFT code (8 atoms): 26 s on 16 vCPUs (Intel Xeon).", "melt, quench and vibrations of the glass with PET-MAD, 6 runs (112 atoms): 1,580 to 2,376 s each on 4 vCPUs (AMD EPYC, Intel Xeon).", "r²SCAN relaxation of the glass in our DFT code, 6 runs (112 atoms): 109 to 357 s each on 16 vCPUs (AMD EPYC, Intel Xeon).", "levels of the glass in our DFT code, once with HSE06 and twice with dielectric-dependent PBE0, 6 runs (112 atoms): 243 to 431 s each on 16 vCPUs (AMD EPYC, Intel Xeon).", "melt and quench of the insulator on the channel with PET-MAD, 10 runs (231 atoms): 549 to 1,728 s each on 16 vCPUs (AMD EPYC, Intel Xeon).", "r²SCAN relaxation of the stack in our DFT code, 10 runs (231 atoms): 118 to 275 s each on 16 vCPUs (AMD EPYC, Intel Xeon)."]}